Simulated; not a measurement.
{"formula": "B3N3H3F3", "space_group": "R-3c", "property": "effective masses", "method": {"name": "r²SCAN+rVV10 without spin–orbit coupling or phonons, as the bare bands' conductivity masses, averaged over each edge's carriers at 300 K", "program": "The DFT code and BoltzTraP2 26.3.1"}, "notes": ["A carrier's mass is the harmonic mean over directions.", "The distance to the next band is the least at one k-point, among the states within 0.1 eV of the edge.", "Values are capped at 50 mₑ. A heavier mass is only rough, and the interpolation's noise can make it far too light.", "Coordinates of k are in the reciprocal axes of the conventional cell.", "The remaining notes are on the crystal's structure and ground state.", "In a crystal of molecules, the gap in r²SCAN+rVV10 was typically 35 to 45% narrower than by G₀W₀ in our tests."], "caution": "Some of these results are doubtful; see the notes after them.", "values": {"electron_mass_mₑ": 0.58, "electron_masses_by_direction_mₑ": {"in the ab plane": 0.7, "along c": 0.43}, "electron_density_of_states_mass_mₑ": 0.59, "effective_density_of_conduction_states_at_300_K_per_cm3": 1.1e+19, "conduction_bottom_at": "Γ", "distance_to_the_next_conduction_band_eV": 0.97, "hole_mass_mₑ": 3.7, "hole_masses_by_direction_mₑ": {"in the ab plane": "over 50", "along c": 1.2}, "hole_density_of_states_mass_mₑ": 15, "effective_density_of_valence_states_at_300_K_per_cm3": 1.5e+21, "valence_top_at": "zone-boundary point k = (0.5, 0.5, 0)", "distance_to_the_next_valence_band_eV": 0.0}, "structure": {"cell": {"a": 11.28, "c": 6.506}, "sites": [["B", "18e", 0.1264, 0, 0.25], ["N", "18e", 0.8741, 0, 0.25], ["H", "18e", 0.7845, 0, 0.25], ["F", "18e", 0.2457, 0, 0.25]], "relaxed_in": "r²SCAN+rVV10", "starting_structure": "a calculated one from the Materials Cloud three-dimensional crystals database, as copied in the data set Massive Atomic Diversity"}, "ground_state": {"method": "r²SCAN+rVV10", "program": "dft", "energy_above_hull_meV_per_atom": 101, "magnetic_order": "none"}, "notes_on_the_results": {"notes": ["Holes, whose edge lies at the zone-boundary point k = (0.5, 0.5, 0): 170 mₑ in the ab plane and 1.24 along c, with a harmonic mean of 3.67. Their density-of-states mass, with all bands and valleys, is 15.0 mₑ. At the edge's own wavevector, the next band lies 0.04 eV lower. Among the states within 0.1 eV of the edge, that vertical distance falls to zero."], "on_the_method": {"known_error": "We have no test on crystals of molecules or on bands as narrow as its holes', whose masses depend strongly on the functional, and whose real carriers often hop as small polarons."}}, "run_times": {"this_property": ["r²SCAN+rVV10 single point with band energies, 5 runs (24 atoms, 54 k-points): from 5 s (bands at 38 k-points) to 13 s (bands at 320 k-points) on 16 vCPUs (AMD EPYC), summing to 45 s.", "r²SCAN+rVV10 single point with band energies (24 atoms, 54 k-points, bands at 3 k-points): 6 s on 4 vCPUs (Intel Xeon).", "BoltzTraP2, band interpolation and Boltzmann transport (24 atoms, 3 bands, 462 irreducible k-points): 12 s on 4 vCPUs (Intel Xeon).", "Together these used 13 vCPU-minutes."]}}